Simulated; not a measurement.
{"formula": "Gd4RhCd", "space_group": "F-43m", "property": "electric field gradients and quadrupole couplings", "method": {"name": "r²SCAN", "program": "dft", "known_error": "In our tests on 74 crystals, none a known magnet or with a U, 83 quadrupole couplings lay typically 10% from the measured ones, but small ones can be far off, and in four salts with nearly degenerate d orbitals Fe's Mössbauer splittings were mostly 1.6 to 3 times too large."}, "notes": ["The gradients are for atoms at rest. Vzz is the tensor's principal value of largest size. A coupling is the size of eQVzz/h, for the isotope's tabulated quadrupole moment Q (Stone, IAEA, INDC(NDS)-0833, 2021). A site's number counts its element's sites in the structure's order.", "Spin–orbit coupling is left out, which can move the gradients at and beside Gd. In our tests it moved some heavy elements' by next to nothing, and Bi's in Bi₂Se₃ by over half.", "The gradient at Gd1, Gd2 and Gd3 is less sure than the known error says: in our tests on three metals, Gd's was 0.4 to 1.6 times the measured one.", "The remaining notes are on the crystal's structure and ground state.", "r²SCAN can choose the wrong magnetic order in a metal."], "caution": "Some of these results are doubtful; see the notes after them.", "structure": {"cell": {"a": 13.718}, "sites": [["Gd", "16e", 0.0985, 0.0985, 0.0985], ["Gd", "24f", 0.313, 0, 0], ["Gd", "24g", 0.5599, 0.25, 0.25], ["Rh", "16e", 0.8918, 0.8918, 0.8918], ["Cd", "16e", 0.3296, 0.3296, 0.3296]], "relaxed_in": "r²SCAN", "starting_structure": "a calculated one from the Open Quantum Materials Database"}, "values": {"sites": {"Gd1": {"Vzz_1e21_V_per_m2": -4.53, "asymmetry": 0.25, "Vzz_axis": "along ⟨111⟩", "isotope": "155Gd", "quadrupole_coupling_size_MHz": 139, "highest_NQR_line_MHz": 70.2}, "Gd2": {"Vzz_1e21_V_per_m2": 3.26, "asymmetry": 0.17, "isotope": "155Gd", "quadrupole_coupling_size_MHz": 100, "highest_NQR_line_MHz": 50.3}, "Gd3": {"Vzz_1e21_V_per_m2": -11.5, "asymmetry": 0.07, "Vzz_axis": "along ⟨110⟩", "isotope": "155Gd", "quadrupole_coupling_size_MHz": 355, "highest_NQR_line_MHz": 177}, "Rh": {"Vzz_1e21_V_per_m2": 10.6, "asymmetry": 0.11}, "Cd": {"Vzz_1e21_V_per_m2": -2.01, "asymmetry": 0.41}}}, "ground_state": {"method": "r²SCAN", "program": "dft", "energy_above_hull_meV_per_atom": 0, "magnetic_order": "ferrimagnetic", "kind_of_order_is_decided_in_this_method": false}, "notes_on_the_results": {"notes": ["At Rh and Cd, a coarser mesh of k-points may change the gradient by up to a quarter, or by 0.04 × 10²¹ V/m² where it is small.", "The gradients are those of the magnetic state, whose order, uneven filling of the orbitals or slight distortion can give a site a gradient or an asymmetry that the structure's symmetry forbids. Where it makes a site's atoms differ, the largest is given. Vzz runs from −4.53 to −4.13 at Gd1, from −1.42 to +3.26 at Gd2, from −11.5 to −8.3 at Gd3, from +9.2 to +10.6 at Rh and from −2.01 to +0.88 at Cd. An NQR line leaves out the hyperfine field of that order, which would split it.", "The remaining notes are on the crystal's structure and ground state.", "The magnetic order is undecided, since the lowest states are too close to rank with confidence.", "In its magnetic order, a distortion strains the crystal by up to 0.6% and shifts atoms by up to 0.05 Å, which is averaged out in the structure that is given."]}, "run_times": {"this_property": ["r²SCAN single point with electric field gradients, 2 runs (24 atoms, spin-polarised): 3.4 min (5×5×5 k-mesh) and 9.1 min (7×7×7 k-mesh) on 16 vCPUs (AMD EPYC)."]}}